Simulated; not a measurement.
{"material": "amorphous SiO₂/largely crystalline HfO₂ with an oxide layer of 50% Nb and 50% Ti", "family": "dipole layers between amorphous silica and largely crystalline hafnia", "design": {"dopant": "Nb", "codopant": "Ti", "share": 50}, "added_cations_1e14_per_cm2": {"Nb": 3.63, "Ti": 3.63}, "method": "Learned potentials made this structure. NEP89 quenched the two films, and PET-MAD relaxed them, and then, with every mass set to 25 u, melted the middle of the stack at 5000 K, held it at 3200 K for 4.5 ps, cooled it to 1400 K in 9 ps and then to 100 K, and relaxed it. r²SCAN at 500 eV (PAW, Γ point, dipole correction) then relaxed it for up to 12 steps, towards 0.12 eV/Å. Atoms tagged 0 stayed where the potentials put them, and those tagged 2 moved as one body. The undoped stacks' and crystalline oxides' values were calculated beforehand in the DFT code, with the same PAW files. A threshold shift is the vacuum step of a blank, which is the same stack with a layer of HfO₂, less this stack's.", "check_against_measurements": "This method missed its check: for six elements, differences between mean shifts were 0.32 V off, where 0.25 was allowed and predicting no change gives 0.44. That supports a large change's direction, and not its size. The other quantities are unchecked. No measured shift was compared for Nb. Measured with Ti alone, in other stacks: about +0.25 V for 1 nm of its oxide (Maeng et al., Applied Physics Letters 96, 082905, 2010).", "limits": "There is no silicon channel, gate metal or fixed charge, and the layer was put at the interface by hand. The potentials have no explicit long-range electrostatics. PET-MAD's energies favour large dipoles more than r²SCAN's do, so it probably exaggerates differences between layers. The slab's free faces can set its gap. The melt's height is fixed by an assumed volume for each oxide, which the added thickness mostly repeats.", "note": "This is one small glass. Its step scatters from glass to glass by 0.6 to 1.2 V, depending on the layer, so only the mean of many is a prediction. A state's shares are as the DFT code divides it among the atoms, and another division would give other shares.", "zero_of_the_shifts": "The blank only adds HfO₂ to HfO₂, which should shift nothing, yet its vacuum step lies 0.26 ± 0.05 V from that of the stack with no layer, for an unknown cause. So the zero of these shifts is unsure by about that much, and those from the blank were mostly more negative than the measured ones. This layer's mean shift is negative from the blank and positive from the stack with no layer, so the calculation doesn't show which way it moves a threshold.", "threshold_shift_of_all_cells_V": {"mean": -0.101, "standard_error": 0.06, "cells": 127, "mean_from_the_stack_with_no_layer": 0.162}, "r2SCAN": {"vacuum_step_hafnia_less_silica_eV": -1.32, "slab_gap_eV": 3.355, "highest_filled_state_shares": {"O": 0.95, "Si": 0.0, "Hf": 0.05, "Ti": 0.0, "Nb": 0.0}, "lowest_empty_state_shares": {"O": 0.25, "Si": 0.0, "Hf": 0.04, "Ti": 0.39, "Nb": 0.31}, "threshold_shift_V": -0.535, "largest_force_left_eV_per_angstrom": 0.111, "dopants": {"Nb": {"effective_coordination_number": 5.28, "oxygen_bond_angstrom": 1.946, "share_of_its_oxygens_on_Si": 0.3, "share_of_its_oxygens_on_Hf": 0.7}, "Ti": {"effective_coordination_number": 4.09, "oxygen_bond_angstrom": 1.859, "share_of_its_oxygens_on_Si": 0.39, "share_of_its_oxygens_on_Hf": 0.61}}, "Si_O_Si_bridges": 41, "oxygens_on_one_Si": 14, "O_O_bonds": 0}, "structure_from_the_learned_potentials": {"cell_angstrom": [10.5, 10.5, 29.0], "elements": "O O O O O O O O O O Si O O Si O Si O Si Si Si O O Si O Si Si O O O O O O O O O Si Si Si Si O O O O Si Si Si Si O O O O O O Si O Si Si Si O Si Si O O O Si O O O O O O O Hf O O Hf O O O Hf Hf O Hf O Hf Hf Hf Hf O Hf O O Hf O O O Hf Hf Hf O O O O O O O O O O O O Hf Hf O Hf Hf O O O Hf O O Hf O O O O O Hf O O O O O O Hf O O Hf O O O O Hf O O O Ti O O Nb Nb O O O O O Ti O O O O Nb O O O Nb Ti Ti O", "tags": "00000010100110011001011100111000000101111111001101010010101110101011111111121122221111221121212211222221111222121122121111112121212212212211222211111111111111111111111111", "positions_angstrom": [[5.554, 1.892, 6.1], [6.562, 4.452, 5.592], [10.26, 9.547, 7.537], [0.335, 1.472, 8.656], [4.855, 10.169, 7.464], [3.696, 0.195, 5.124], [0.822, 7.802, 12.196], [0.95, 10.071, 5.21], [2.698, 5.583, 12.201], [6.982, 8.707, 7.565], [5.445, 3.518, 6.394], [4.009, 7.395, 13.763], [4.534, 0.855, 11.399], [2.313, 3.588, 6.028], [0.058, 5.784, 7.803], [3.661, 6.959, 9.496], [3.222, 4.527, 14.968], [0.138, 5.9, 6.188], [1.889, 1.726, 8.26], [4.968, 7.506, 15.06], [4.656, 7.613, 8.369], [2.12, 7.151, 8.977], [3.979, 6.599, 12.344], [7.903, 3.414, 9.162], [2.177, 0.62, 5.584], [10.296, 10.442, 8.866], [5.257, 5.621, 12.314], [2.118, 0.977, 12.238], [7.292, 7.173, 12.128], [8.821, 9.131, 5.507], [3.919, 3.954, 5.936], [5.776, 3.847, 7.984], [0.394, 7.495, 5.838], [2.238, 0.575, 7.192], [6.264, 9.827, 5.324], [5.954, 0.181, 11.006], [7.304, 8.705, 5.952], [3.134, 1.59, 11.125], [0.772, 6.226, 9.18], [8.771, 2.735, 13.74], [8.762, 0.538, 9.219], [6.543, 5.674, 10.018], [3.926, 7.571, 11.013], [2.656, 4.678, 10.815], [7.601, 5.665, 6.034], [6.919, 4.729, 8.788], [8.232, 1.966, 9.889], [6.558, 9.886, 12.297], [7.612, 5.646, 7.656], [3.738, 5.34, 9.761], [9.173, 5.46, 5.587], [6.338, 0.883, 15.418], [2.057, 3.175, 7.575], [10.387, 9.056, 5.994], [0.534, 9.633, 10.059], [5.102, 0.3, 5.98], [6.724, 5.74, 11.648], [5.566, 8.991, 8.33], [1.209, 4.912, 10.075], [2.04, 0.779, 13.856], [0.042, 6.826, 13.288], [7.103, 7.134, 5.497], [7.573, 4.436, 12.011], [1.957, 2.213, 5.161], [10.444, 8.402, 10.951], [1.336, 4.87, 5.678], [5.794, 9.585, 9.81], [9.086, 9.036, 11.562], [3.14, 3.213, 11.256], [10.186, 7.154, 9.942], [2.762, 1.389, 9.567], [9.359, 2.476, 10.973], [6.754, 5.876, 19.674], [10.075, 4.309, 17.954], [8.147, 7.19, 20.219], [1.265, 7.244, 22.344], [1.816, 2.316, 17.691], [4.205, 10.387, 17.667], [8.265, 5.879, 23.82], [10.015, 4.579, 23.449], [4.767, 1.995, 22.347], [4.767, 5.876, 23.816], [10.321, 5.381, 19.691], [8.156, 1.964, 20.23], [8.204, 1.514, 15.139], [8.309, 8.531, 18.604], [6.513, 9.828, 23.446], [6.518, 4.583, 23.447], [1.001, 10.103, 14.271], [4.881, 8.431, 17.817], [6.514, 8.356, 22.054], [9.841, 6.945, 18.314], [1.264, 1.994, 22.348], [1.21, 6.995, 20.185], [1.264, 8.684, 23.869], [8.263, 0.626, 23.823], [1.177, 8.047, 18.275], [9.993, 0.68, 19.829], [10.013, 9.83, 23.447], [3.016, 3.105, 22.063], [10.015, 3.106, 22.061], [8.262, 8.685, 23.866], [4.768, 3.436, 23.873], [4.279, 2.378, 16.51], [9.681, 5.736, 12.502], [6.781, 7.185, 17.904], [6.128, 4.531, 15.522], [4.762, 0.626, 23.819], [10.015, 8.355, 22.057], [3.015, 8.357, 22.057], [4.887, 6.643, 20.051], [8.264, 7.244, 22.342], [2.984, 5.944, 19.585], [9.532, 7.91, 14.049], [4.764, 7.244, 22.342], [3.016, 4.579, 23.449], [1.267, 1.692, 20.256], [1.266, 5.875, 23.817], [8.292, 10.047, 19.881], [6.44, 0.717, 19.75], [0.11, 9.555, 18.902], [4.642, 6.579, 16.429], [0.114, 5.866, 16.461], [8.522, 10.138, 14.229], [8.266, 3.436, 23.874], [8.764, 9.227, 16.781], [10.012, 5.827, 21.861], [10.026, 0.945, 15.933], [8.265, 1.993, 22.349], [4.651, 1.844, 20.136], [1.264, 3.433, 23.876], [3.008, 0.578, 21.862], [3.831, 4.377, 18.557], [3.015, 5.828, 21.863], [10.011, 0.577, 21.864], [2.804, 2.693, 19.41], [4.765, 8.684, 23.87], [6.512, 0.578, 21.863], [4.426, 4.361, 16.48], [6.236, 9.378, 18.92], [1.262, 0.625, 23.821], [6.517, 5.828, 21.859], [6.518, 3.106, 22.06], [3.014, 9.831, 23.447], [4.843, 8.944, 15.803], [3.508, 0.383, 14.461], [6.868, 1.456, 10.603], [7.878, 8.742, 12.837], [0.645, 8.087, 16.309], [0.748, 3.726, 12.681], [9.999, 9.439, 15.322], [9.365, 3.773, 12.338], [1.69, 6.021, 17.824], [8.406, 4.559, 19.884], [8.446, 2.96, 16.51], [9.712, 1.914, 18.332], [6.72, 4.64, 18.022], [1.634, 4.026, 14.255], [6.74, 1.865, 18.163], [0.9, 6.065, 14.449], [3.155, 7.967, 18.667], [0.451, 4.0, 15.697], [4.6, 0.646, 15.98], [1.634, 4.354, 19.98], [8.698, 5.896, 15.98], [6.548, 7.236, 14.839], [8.076, 3.172, 18.382], [0.244, 2.524, 16.874], [6.974, 5.966, 16.222], [1.707, 2.179, 14.596]]}, "structure_after_r2SCAN": {"cell_angstrom": [10.5, 10.5, 29.0], "elements": "O O O O O O O O O O Si O O Si O Si O Si Si Si O O Si O Si Si O O O O O O O O O Si Si Si Si O O O O Si Si Si Si O O O O O O Si O Si Si Si O Si Si O O O Si O O O O O O O Hf O O Hf O O O Hf Hf O Hf O Hf Hf Hf Hf O Hf O O Hf O O O Hf Hf Hf O O O O O O O O O O O O Hf Hf O Hf Hf O O O Hf O O Hf O O O O O Hf O O O O O O Hf O O Hf O O O O Hf O O O Ti O O Nb Nb O O O O O Ti O O O O Nb O O O Nb Ti Ti O", "tags": "00000010100110011001011100111000000101111111001101010010101110101011111111121122221111221121212211222221111222121122121111112121212212212211222211111111111111111111111111", "positions_angstrom": [[5.554, 1.892, 6.1], [6.562, 4.452, 5.592], [10.26, 9.547, 7.537], [0.335, 1.472, 8.656], [4.855, 10.169, 7.464], [3.696, 0.195, 5.124], [0.786, 7.831, 12.171], [0.95, 10.071, 5.21], [2.675, 5.622, 12.184], [6.982, 8.707, 7.565], [5.445, 3.518, 6.394], [3.957, 7.472, 13.718], [4.53, 0.899, 11.384], [2.313, 3.588, 6.028], [0.058, 5.784, 7.803], [3.637, 6.98, 9.478], [3.169, 4.602, 14.952], [0.138, 5.9, 6.188], [1.889, 1.726, 8.26], [4.908, 7.6, 15.015], [4.656, 7.613, 8.369], [2.099, 7.176, 8.955], [3.946, 6.647, 12.318], [7.902, 3.421, 9.162], [2.177, 0.62, 5.584], [10.296, 10.442, 8.866], [5.225, 5.67, 12.298], [2.094, 1.016, 12.205], [7.277, 7.191, 12.098], [8.821, 9.131, 5.507], [3.919, 3.954, 5.936], [5.776, 3.847, 7.984], [0.394, 7.495, 5.838], [2.238, 0.575, 7.192], [6.264, 9.827, 5.324], [5.937, 0.199, 10.994], [7.304, 8.705, 5.952], [3.127, 1.623, 11.108], [0.755, 6.254, 9.172], [8.747, 2.764, 13.698], [8.762, 0.542, 9.206], [6.523, 5.684, 10.002], [3.893, 7.608, 10.984], [2.63, 4.708, 10.807], [7.601, 5.665, 6.034], [6.919, 4.729, 8.788], [8.235, 1.966, 9.878], [6.505, 9.898, 12.291], [7.612, 5.646, 7.656], [3.714, 5.363, 9.752], [9.173, 5.46, 5.587], [6.278, 0.951, 15.382], [2.057, 3.175, 7.575], [10.387, 9.056, 5.994], [0.542, 9.646, 10.057], [5.102, 0.3, 5.98], [6.692, 5.764, 11.63], [5.566, 8.991, 8.33], [1.182, 4.947, 10.076], [1.994, 0.835, 13.818], [-0.008, 6.864, 13.252], [7.103, 7.134, 5.497], [7.541, 4.456, 11.995], [1.957, 2.213, 5.161], [10.409, 8.425, 10.928], [1.336, 4.87, 5.678], [5.785, 9.6, 9.804], [9.045, 9.066, 11.517], [3.113, 3.245, 11.245], [10.156, 7.182, 9.915], [2.77, 1.401, 9.556], [9.362, 2.484, 10.954], [6.645, 5.976, 19.589], [9.964, 4.407, 17.894], [8.033, 7.294, 20.143], [1.156, 7.356, 22.265], [1.721, 2.398, 17.63], [4.106, 10.452, 17.611], [8.156, 5.991, 23.741], [9.906, 4.691, 23.37], [4.658, 2.107, 22.268], [4.658, 5.988, 23.737], [10.216, 5.49, 19.616], [8.046, 2.084, 20.15], [8.144, 1.562, 15.09], [8.194, 8.63, 18.522], [6.404, 9.94, 23.367], [6.409, 4.695, 23.368], [0.937, 10.168, 14.211], [4.782, 8.505, 17.773], [6.404, 8.467, 21.975], [9.741, 7.062, 18.245], [1.155, 2.105, 22.269], [1.098, 7.106, 20.115], [1.155, 8.796, 23.79], [8.154, 0.738, 23.744], [1.068, 8.154, 18.215], [9.906, 0.785, 19.754], [9.904, 9.942, 23.368], [2.907, 3.217, 21.983], [9.906, 3.217, 21.982], [8.153, 8.797, 23.787], [4.659, 3.548, 23.794], [4.206, 2.457, 16.488], [9.644, 5.767, 12.461], [6.711, 7.263, 17.826], [6.06, 4.62, 15.44], [4.652, 0.738, 23.74], [9.906, 8.467, 21.978], [2.906, 8.468, 21.978], [4.788, 6.769, 19.955], [8.155, 7.355, 22.262], [2.874, 6.048, 19.512], [9.473, 7.948, 14.005], [4.655, 7.356, 22.263], [2.907, 4.691, 23.37], [1.16, 1.814, 20.188], [1.157, 5.987, 23.738], [8.202, 10.167, 19.777], [6.343, 0.819, 19.668], [0.071, 9.696, 18.832], [4.563, 6.675, 16.379], [0.043, 5.942, 16.401], [8.476, 10.189, 14.162], [8.157, 3.548, 23.794], [8.683, 9.322, 16.714], [9.903, 5.939, 21.782], [9.971, 1.005, 15.884], [8.156, 2.105, 22.27], [4.562, 1.96, 20.064], [1.155, 3.545, 23.797], [2.898, 0.69, 21.783], [3.732, 4.478, 18.509], [2.906, 5.94, 21.783], [9.902, 0.689, 21.784], [2.701, 2.795, 19.344], [4.656, 8.796, 23.791], [6.403, 0.69, 21.783], [4.382, 4.433, 16.448], [6.148, 9.47, 18.849], [1.153, 0.737, 23.742], [6.408, 5.94, 21.78], [6.409, 3.218, 21.98], [2.904, 9.943, 23.368], [4.819, 9.035, 15.76], [3.452, 0.436, 14.432], [6.878, 1.456, 10.605], [7.844, 8.765, 12.804], [0.572, 8.165, 16.236], [0.716, 3.778, 12.654], [9.942, 9.501, 15.261], [9.335, 3.802, 12.298], [1.57, 6.106, 17.781], [8.298, 4.664, 19.792], [8.37, 3.031, 16.433], [9.616, 2.015, 18.268], [6.58, 4.718, 17.947], [1.59, 4.078, 14.23], [6.646, 1.961, 18.082], [0.854, 6.125, 14.416], [3.041, 8.045, 18.584], [0.388, 4.069, 15.65], [4.539, 0.729, 15.943], [1.523, 4.46, 19.911], [8.635, 5.954, 15.888], [6.486, 7.317, 14.78], [7.992, 3.262, 18.314], [0.154, 2.587, 16.801], [6.918, 6.04, 16.141], [1.664, 2.233, 14.562]]}, "run_times": ["melt and quench of 2 cells with the learned potential PET-MAD, 64 runs (170 atoms): 3,146 to 6,176 s each on 4 vCPUs (AMD EPYC, Intel Xeon).", "r²SCAN relaxation, 128 runs (170 atoms): 121 to 944 s each on 16 vCPUs (AMD EPYC, Intel Xeon).", "HSE06 single point, 4 runs (170 atoms): 525 to 1,645 s each on 16 vCPUs (AMD EPYC, Intel Xeon)."]}